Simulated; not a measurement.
{"formula": "HfO2", "crystal": "monoclinic HfO2", "space_group": "P2_1/c", "property": "how much a point defect lowers the lattice thermal conductivity", "of": {"defect": "La on Hf's site", "site": "4e (0.2237, 0.0417, 0.2922)", "charge": -1, "unpaired_electrons": 0, "guest's_distance_from_that_site_in_r²SCAN_Å": 0.11, "masses_amu": {"La": 138.9, "Hf": 178.5}, "1e20_per_cm3_as_percent_of_the_atoms": 0.11}, "series": ["Defects on Hf's site in monoclinic HfO2, at a charge of −1, as scatterers of heat", "La on Hf's site in monoclinic HfO2, at each charge, as a scatterer of heat", "La on Hf's site in different crystals, at a charge of −1, as a scatterer of heat"], "method": {"programs": "VASP 6.6.1 for the forces, phono3py 4.13 for three-phonon scattering and the Boltzmann equation, FourPhonon 1.3 for four-phonon scattering, and our own scripts for the sum over the three lowest branches, isotope scattering (by Tamura's formula), relaxations, force constants and T-matrix", "steps": ["The defect's spin and starting structure were taken from a separate search of ours in VASP, among several structures. By that search's energies in r²SCAN, set against HSE06's band edges, this is its stable charge for Fermi levels from 0.79 to 5.68 eV above the valence-band top, in a gap of 5.68 eV.", "It was relaxed in r²SCAN in supercells of 72 and 144 sites, and from r²SCAN's structure in HSE06 and in PBEsol in 72, each at that method's own lattice constants, in a uniform background charge. Its distances and stretching constants are given for the large supercell in r²SCAN, and for the small one in the other two.", "In each of those, force constants were calculated for the guest and its first neighbours, and for any far-moved or spin-bearing atoms and their neighbours, by moves of ±0.02 Å, with symmetry used for equivalent atoms. In r²SCAN's small supercell that was done for the nearest 14 atoms, out to about the second neighbours, and every method takes the outer ones' part from there. In r²SCAN's large supercell it was also done for 6 atoms at the ends of the bonds beyond those that the strain weakens most, and every method takes their part from there. HSE06 and PBEsol take the change from the small supercell to the large one from r²SCAN. Further out, to about 9 Å, the change in the force constants comes from the defect's strain and the pure crystal's third-order constants.", "Each phonon's rate of scattering is the T-matrix's, which holds to all orders for one defect in an endless crystal (after Mingo and others, 2010). It's averaged over the defect's orientations, multiplied by the concentration, and added to the phonon's other rates. A rate that is given for a frequency is a weighted mean over the phonons within about 12% of it, each scaled to it as the fourth power (or within about 20% and as the square, for the pure crystal's). So near a sharp resonance it can be far from the rate at that very frequency. Mass and bonds interfere, so their separate parts don't add up to the whole. A resonance here is a frequency at which one scattering channel's phase shift rises through an odd multiple of π/2, where that channel scatters as strongly as it can. It may be sharp or very broad, and is counted only if the shift goes on by at least 0.1π before it falls back. The shifts are found with the crystal's spectrum smoothed over about 0.2% of its highest frequency, so a resonance that needs a sharper feature of that spectrum, such as a flat band's edge, isn't counted. In 200 tests on coarser grids of frequencies and wavevectors, 96% gave the same result within 3%. In the others the lowest resonance moved by up to 60%, or was found on only one grid.", "The pure crystal was relaxed in each method, at 0 K and with no thermal expansion. HSE06's was relaxed in r²SCAN with the hybrid's change in the forces and stress added, as found in a supercell of 72 atoms.", "Its harmonic force constants come from moving each atom by ±0.02 Å, in r²SCAN in a supercell of 144 atoms. HSE06's and PBEsol's are those, plus the method's own difference from r²SCAN in 72 atoms. Each supercell has one k-point, away from Γ, and a cutoff of 420 eV. The dipoles' long-range part has VASP's Born charges in PBEsol, and the electronic permittivity in r²SCAN from our DFT code. It's multiplied by 1.03 in HSE06 and 0.92 in PBEsol, as fitted to their distant force constants.", "Its third- and fourth-order constants were fitted to the forces in small, randomly shaken supercells, in r²SCAN and in PBEsol. HSE06 has no fit of its own. It takes r²SCAN's, with the third order multiplied by 1.02, the ratio of the two methods' cubic forces in one shaken supercell.", "The conductivity is the lattice's alone, with three-phonon, four-phonon and natural isotope scattering, and is a mean over directions unless one is named. Relaxation times were summed over a mesh of 2,197 wavevectors, except in the three lowest branches, which our own script summed over 6,000 distinct ones that crowd towards Γ. There the three- and four-phonon rates are interpolated, with the three-phonon ones near Γ calculated on meshes two and four times as fine. For longer waves than were calculated, both are taken to fall as the square of the frequency. What the full solution of the Boltzmann equation adds to the relaxation times' result was taken from a mesh of 125 wavevectors, and the tunnelling between branches was added."], "known_error": "This method missed our pass mark against measurements at 300 K. For 11 impurities that give few free carriers, r²SCAN's added thermal resistivity is typically off by a factor of 1.6, either way, where the mark was 1.5. The worst three are off by 2.5 to 3, and the conductivity itself typically by 22%. Of 21 pairs of their samples that differ clearly, 15 are in the right order. A twelfth impurity gave no result. No oxide is in that check. It's much worse for dopants that give free carriers. For five in Si, 3C-SiC and GaN, the measured added resistivity is typically four times r²SCAN's, and can be far more, probably because the carriers' own scattering is left out. So these values aren't those of a crystal with that many free carriers. The change in the force constants is cut off beyond the nearest atoms, in every method alike. Against r²SCAN's own forces for a frozen sound wave, on ten dopants, that put the bonds' part of the scattering off by about 10% in the middle of the acoustic band, and by a typical factor of 1.5 (2.7 at worst) at the lowest frequencies tested, either way. Against published calculations of 12 defects, r²SCAN's added resistivity is within 40% for nine. For three shallow dopants it's about two to four times smaller than theirs, which we haven't explained."}, "results": {"r²SCAN": {"mean_conductivity_at_300_K_without_free_carriers_W_per_m_K": {"pure": 13.1, "1e17 per cm³": 13.1, "1e18 per cm³": 13.0, "1e19 per cm³": 12.8, "1e20 per cm³": 10.9, "1e21 per cm³": 6.05}, "defects_per_cm3_that_lower_it_by": {"a tenth": 5.2e+19, "half": 8e+20}, "with_1e20_defects_per_cm3": {"fall_at_300_K_percent": 17, "added_thermal_resistivity_at_300_K_m_K_per_kW": 15, "conductivity_at_300_K_with_part_of_the_scattering_W_per_m_K": {"the change of mass alone": 13.0, "the change of the bonds alone": 10.8}, "other_conductivities_W_per_m_K": {"along a, at 300 K": {"pure": 13.1, "with_defects": 10.9}, "along b, at 300 K": {"pure": 14.9, "with_defects": 12.5}, "across a and b, at 300 K": {"pure": 11.2, "with_defects": 9.32}, "at 200 K": {"pure": 21.7, "with_defects": 16.1}, "at 400 K": {"pure": 9.51, "with_defects": 8.38}, "at 600 K": {"pure": 6.32, "with_defects": 5.85}, "with boundaries that limit free paths to 20 nm, at 300 K": {"pure": 5.41, "with_defects": 4.76}, "with boundaries that limit free paths to 100 nm, at 300 K": {"pure": 8.42, "with_defects": 7.03}, "with boundaries that limit free paths to 1000 nm, at 300 K": {"pure": 11.4, "with_defects": 9.34}}, "below_which_half_of_the_heat_is_carried_by_relaxation_times_at_300_K": {"frequency_THz": {"pure": 2.3}, "free_path_nm": {"pure": 41}}, "mean_scattering_rates_of_phonons_at_300_K_per_ns": {"1.5 THz": {"by_the_defects": 4.7, "by_their_mass_alone": 0.061, "by_their_bonds_alone": 5.3, "in_the_pure_crystal": 40}, "2 THz": {"by_the_defects": 17, "by_their_mass_alone": 0.22, "by_their_bonds_alone": 23, "in_the_pure_crystal": 61}, "3 THz": {"by_the_defects": 55, "by_their_mass_alone": 1.8, "by_their_bonds_alone": 63, "in_the_pure_crystal": 120}, "4 THz": {"by_the_defects": 62, "by_their_mass_alone": 7.2, "by_their_bonds_alone": 62, "in_the_pure_crystal": 180}, "6 THz": {"by_the_defects": 71, "by_their_mass_alone": 11, "by_their_bonds_alone": 72, "in_the_pure_crystal": 330}, "8 THz": {"by_the_defects": 110, "by_their_mass_alone": 9.6, "by_their_bonds_alone": 100, "in_the_pure_crystal": 670}}}, "lowest_resonance": {"frequency_THz": 6.6}, "the_guest's_neighbours": [{"to": "1 O", "distance_Å": 2.23, "stretching_constant_eV_per_Å2": 8.1}, {"to": "1 O", "distance_Å": 2.25, "stretching_constant_eV_per_Å2": 6.9}, {"to": "1 O", "distance_Å": 2.31, "stretching_constant_eV_per_Å2": 6.2}, {"to": "1 O", "distance_Å": 2.39, "stretching_constant_eV_per_Å2": 3.7}, {"to": "2 O", "distance_Å": 2.42, "stretching_constant_eV_per_Å2": 3.3}, {"to": "1 O", "distance_Å": 2.43, "stretching_constant_eV_per_Å2": 3.3}], "Hf's_neighbours_in_the_pure_crystal": [{"to": "1 O", "distance_Å": 2.03, "stretching_constant_eV_per_Å2": 7.6}, {"to": "1 O", "distance_Å": 2.04, "stretching_constant_eV_per_Å2": 6.7}, {"to": "2 O", "distance_Å": 2.13, "stretching_constant_eV_per_Å2": 4.0}, {"to": "1 O", "distance_Å": 2.15, "stretching_constant_eV_per_Å2": 3.6}, {"to": "1 O", "distance_Å": 2.22, "stretching_constant_eV_per_Å2": 0.2}, {"to": "1 O", "distance_Å": 2.24, "stretching_constant_eV_per_Å2": 1.1}], "principal_stiffnesses_against_moving_that_atom_alone_eV_per_Å2": {"La": [17.1, 21.7, 25.1], "Hf in the pure crystal": [23.6, 24.7, 25.1]}}, "HSE06": {"mean_conductivity_at_300_K_without_free_carriers_W_per_m_K": {"pure": 13.0, "1e17 per cm³": 13.0, "1e18 per cm³": 13.0, "1e19 per cm³": 12.7, "1e20 per cm³": 10.9, "1e21 per cm³": 6.1}, "defects_per_cm3_that_lower_it_by": {"a tenth": 5.3e+19, "half": 8.2e+20}, "with_1e20_defects_per_cm3": {"fall_at_300_K_percent": 16, "added_thermal_resistivity_at_300_K_m_K_per_kW": 15, "conductivity_at_300_K_with_part_of_the_scattering_W_per_m_K": {"the change of mass alone": 12.9, "the change of the bonds alone": 10.8}, "other_conductivities_W_per_m_K": {"along a, at 300 K": {"pure": 13.2, "with_defects": 11.0}, "along b, at 300 K": {"pure": 14.6, "with_defects": 12.3}, "across a and b, at 300 K": {"pure": 11.4, "with_defects": 9.44}, "at 200 K": {"pure": 21.7, "with_defects": 16.1}, "at 400 K": {"pure": 9.49, "with_defects": 8.37}, "at 600 K": {"pure": 6.31, "with_defects": 5.85}, "with boundaries that limit free paths to 20 nm, at 300 K": {"pure": 5.4, "with_defects": 4.75}, "with boundaries that limit free paths to 100 nm, at 300 K": {"pure": 8.4, "with_defects": 7.02}, "with boundaries that limit free paths to 1000 nm, at 300 K": {"pure": 11.3, "with_defects": 9.34}}, "below_which_half_of_the_heat_is_carried_by_relaxation_times_at_300_K": {"frequency_THz": {"pure": 2.3}, "free_path_nm": {"pure": 41}}, "mean_scattering_rates_of_phonons_at_300_K_per_ns": {"1.5 THz": {"by_the_defects": 4.4, "by_their_mass_alone": 0.059, "by_their_bonds_alone": 4.8, "in_the_pure_crystal": 40}, "2 THz": {"by_the_defects": 15, "by_their_mass_alone": 0.21, "by_their_bonds_alone": 20, "in_the_pure_crystal": 61}, "3 THz": {"by_the_defects": 57, "by_their_mass_alone": 1.8, "by_their_bonds_alone": 64, "in_the_pure_crystal": 120}, "4 THz": {"by_the_defects": 64, "by_their_mass_alone": 7.2, "by_their_bonds_alone": 64, "in_the_pure_crystal": 190}, "6 THz": {"by_the_defects": 71, "by_their_mass_alone": 11, "by_their_bonds_alone": 71, "in_the_pure_crystal": 330}, "8 THz": {"by_the_defects": 110, "by_their_mass_alone": 11, "by_their_bonds_alone": 110, "in_the_pure_crystal": 670}}}, "lowest_resonance": {"frequency_THz": 3.0}, "the_guest's_neighbours": [{"to": "1 O", "distance_Å": 2.22, "stretching_constant_eV_per_Å2": 8.4}, {"to": "1 O", "distance_Å": 2.24, "stretching_constant_eV_per_Å2": 7.2}, {"to": "1 O", "distance_Å": 2.29, "stretching_constant_eV_per_Å2": 6.6}, {"to": "1 O", "distance_Å": 2.38, "stretching_constant_eV_per_Å2": 3.7}, {"to": "2 O", "distance_Å": 2.41, "stretching_constant_eV_per_Å2": 3.3}, {"to": "1 O", "distance_Å": 2.42, "stretching_constant_eV_per_Å2": 3.3}], "Hf's_neighbours_in_the_pure_crystal": [{"to": "1 O", "distance_Å": 2.03, "stretching_constant_eV_per_Å2": 7.2}, {"to": "1 O", "distance_Å": 2.04, "stretching_constant_eV_per_Å2": 6.5}, {"to": "2 O", "distance_Å": 2.12, "stretching_constant_eV_per_Å2": 4.0}, {"to": "1 O", "distance_Å": 2.15, "stretching_constant_eV_per_Å2": 3.6}, {"to": "1 O", "distance_Å": 2.22, "stretching_constant_eV_per_Å2": -0.2}, {"to": "1 O", "distance_Å": 2.23, "stretching_constant_eV_per_Å2": 1.0}], "principal_stiffnesses_against_moving_that_atom_alone_eV_per_Å2": {"La": [17.6, 22.3, 25.4], "Hf in the pure crystal": [24.0, 25.2, 25.5]}}, "PBEsol": {"mean_conductivity_at_300_K_without_free_carriers_W_per_m_K": {"pure": 13.2, "1e17 per cm³": 13.2, "1e18 per cm³": 13.2, "1e19 per cm³": 13.0, "1e20 per cm³": 11.2, "1e21 per cm³": 6.36}, "defects_per_cm3_that_lower_it_by": {"a tenth": 5.9e+19, "half": 9e+20}, "with_1e20_defects_per_cm3": {"fall_at_300_K_percent": 15, "added_thermal_resistivity_at_300_K_m_K_per_kW": 14, "conductivity_at_300_K_with_part_of_the_scattering_W_per_m_K": {"the change of mass alone": 13.1, "the change of the bonds alone": 11.0}, "other_conductivities_W_per_m_K": {"along a, at 300 K": {"pure": 13.0, "with_defects": 11.0}, "along b, at 300 K": {"pure": 15.4, "with_defects": 13.1}, "across a and b, at 300 K": {"pure": 11.3, "with_defects": 9.53}, "at 200 K": {"pure": 22.2, "with_defects": 16.9}, "at 400 K": {"pure": 9.56, "with_defects": 8.52}, "at 600 K": {"pure": 6.33, "with_defects": 5.91}, "with boundaries that limit free paths to 20 nm, at 300 K": {"pure": 5.37, "with_defects": 4.77}, "with boundaries that limit free paths to 100 nm, at 300 K": {"pure": 8.44, "with_defects": 7.15}, "with boundaries that limit free paths to 1000 nm, at 300 K": {"pure": 11.4, "with_defects": 9.56}}, "below_which_half_of_the_heat_is_carried_by_relaxation_times_at_300_K": {"frequency_THz": {"pure": 2.3}, "free_path_nm": {"pure": 42}}, "mean_scattering_rates_of_phonons_at_300_K_per_ns": {"1.5 THz": {"by_the_defects": 4.6, "by_their_mass_alone": 0.064, "by_their_bonds_alone": 5.3, "in_the_pure_crystal": 40}, "2 THz": {"by_the_defects": 17, "by_their_mass_alone": 0.23, "by_their_bonds_alone": 24, "in_the_pure_crystal": 60}, "3 THz": {"by_the_defects": 45, "by_their_mass_alone": 1.8, "by_their_bonds_alone": 52, "in_the_pure_crystal": 120}, "4 THz": {"by_the_defects": 56, "by_their_mass_alone": 7.2, "by_their_bonds_alone": 56, "in_the_pure_crystal": 180}, "6 THz": {"by_the_defects": 67, "by_their_mass_alone": 12, "by_their_bonds_alone": 69, "in_the_pure_crystal": 320}, "8 THz": {"by_the_defects": 100, "by_their_mass_alone": 7.6, "by_their_bonds_alone": 93, "in_the_pure_crystal": 670}}}, "lowest_resonance": {"frequency_THz": 6.6}, "the_guest's_neighbours": [{"to": "1 O", "distance_Å": 2.21, "stretching_constant_eV_per_Å2": 8.2}, {"to": "1 O", "distance_Å": 2.24, "stretching_constant_eV_per_Å2": 6.8}, {"to": "1 O", "distance_Å": 2.29, "stretching_constant_eV_per_Å2": 6.6}, {"to": "2 O", "distance_Å": 2.39, "stretching_constant_eV_per_Å2": 3.5}, {"to": "2 O", "distance_Å": 2.41, "stretching_constant_eV_per_Å2": 3.3}], "Hf's_neighbours_in_the_pure_crystal": [{"to": "1 O", "distance_Å": 2.03, "stretching_constant_eV_per_Å2": 7.2}, {"to": "1 O", "distance_Å": 2.04, "stretching_constant_eV_per_Å2": 6.7}, {"to": "2 O", "distance_Å": 2.13, "stretching_constant_eV_per_Å2": 4.1}, {"to": "1 O", "distance_Å": 2.15, "stretching_constant_eV_per_Å2": 3.5}, {"to": "1 O", "distance_Å": 2.22, "stretching_constant_eV_per_Å2": 0.3}, {"to": "1 O", "distance_Å": 2.22, "stretching_constant_eV_per_Å2": 1.7}], "principal_stiffnesses_against_moving_that_atom_alone_eV_per_Å2": {"La": [17.0, 21.1, 24.5], "Hf in the pure crystal": [23.0, 24.4, 24.5]}}}, "agreement": "At 300 K, 1e20 of these defects per cm³ lower the mean conductivity by 17% in r²SCAN, 16% in HSE06 and 15% in PBEsol. So the methods agree closely on the added resistivity, whose largest value is 1.12 times the smallest. Beside that of the Hf that it replaces, the guest's mean stiffness is 13% lower in r²SCAN, 13% lower in HSE06 and 13% lower in PBEsol. In every method the change of the bonds alone scatters more than that of mass. The lowest resonance is at 6.6 THz in r²SCAN, 3.0 THz in HSE06 and 6.6 THz in PBEsol.", "structure": {"host": {"cell_in_Å": {"r²SCAN": {"a": 5.09, "b": 5.158, "c": 5.266, "β": 99.473}, "HSE06": {"a": 5.091, "b": 5.147, "c": 5.263, "β": 99.523}, "PBEsol": {"a": 5.075, "b": 5.156, "c": 5.243, "β": 99.625}}, "sites_in_r²SCAN": [["Hf", "4e", 0.2237, 0.0417, 0.2922], ["O", "4e", 0.0523, 0.7422, 0.5209], ["O", "4e", 0.4295, 0.1655, 0.6568]], "starting_structure": "a measured one from the Crystallography Open Database"}, "the_guest's_place_in_r²SCAN_as_fractions_of_the_cell": [0.231, 0.025, 0.281], "nearby_atoms_in_r²SCAN_in_Å_from_the_guest_with_x_along_a_and_y_in_the_plane_of_a_and_b": [["La", 0.0, 0.0, 0.0], ["O", 1.96, -0.99, 0.38], ["O", 1.13, 1.83, -0.68], ["O", -0.83, -1.53, -1.51], ["O", 0.75, 0.73, 2.15], ["O", -1.26, -1.59, 1.3], ["O", -1.26, 1.2, -1.7], ["O", -1.73, 1.28, 1.13], ["Hf", 2.45, -0.35, 2.27], ["Hf", -2.31, -2.53, -0.39], ["Hf", 0.4, 2.27, -2.56]]}, "notes": {"on all the methods": ["These values are for this defect alone, spread at random, with no clusters or precipitates. The higher concentrations may be far more than the crystal can dissolve.", "A charged defect comes with free carriers or with other defects that balance its charge, and their own scattering is left out, as is any heat that carriers conduct. For a shallow dopant, the free carriers can scatter more than the dopant does.", "The charge's pull on the ions is included only within the supercell. In 16 tests in r²SCAN, carrying it on to 11 Å by Coulomb's law typically raised the added resistivity by about 10% (from −4 to +21%), so it's probably a little low here, unless other charges screen that pull. The rates at the lowest frequencies typically rose by half, and at most nearly threefold, while some others fell. In 56 more tests it moved the lowest resonance by over 10% in about a tenth, and at most by a factor of two.", "Spin–orbit coupling is left out.", "In r²SCAN, the added resistivity at 1e20 per cm³ changes by 0.77% without the finest mesh of wavevectors, by relaxation times, and by 2.9% if the second neighbours' own force constants come from the strain alone.", "One of the pure crystal's shear moduli can be found from its long waves in two ways, which elasticity requires to agree. As speeds of sound, they differ by 9% in r²SCAN, probably from errors in the supercell's most distant force constants. ", "The fit of r²SCAN's third-order constants leaves 9.4% of the cubic forces unexplained, against 3 to 6% in most of our crystals, so the pure crystal's scattering is less sure.", "The pure crystal's own force constants and scattering rates were calculated once beforehand, in 731 core-hours, which the runs below leave out.", "VASP prints its BRMIX warning once in a charged cell's first, rough run, since that starts from neutral atoms' density. That one is harmless."]}, "run_times": ["r²SCAN relaxation in VASP (72 atoms): 652 s on 16 vCPUs (Intel Xeon).", "r²SCAN force constants in VASP, 3 runs (72 atoms): 1,281 to 1,948 s each on 16 vCPUs (AMD EPYC).", "the change in the force constants, and the supercell's stability, 5 runs: 1 to 2 s each on 4 vCPUs (AMD EPYC, Intel Xeon).", "r²SCAN relaxation in VASP (144 atoms): 1,250 s on 32 vCPUs (AMD EPYC).", "r²SCAN force constants in VASP, 7 runs (144 atoms): 2,693 to 10,362 s each on 32 vCPUs (AMD EPYC, Intel Xeon).", "the T-matrix, and the Boltzmann equation in phono3py, 3 runs: 193 to 204 s each on 16 vCPUs (AMD EPYC, Intel Xeon).", "the scattering's phase shifts, for any resonances, 3 runs: 67 to 83 s each on 16 vCPUs (AMD EPYC).", "HSE06 relaxation in VASP (72 atoms): 1,403 s on 16 vCPUs (AMD EPYC).", "HSE06 force constants in VASP, 8 runs (72 atoms): 2,318 to 3,253 s each on 16 vCPUs (AMD EPYC, Intel Xeon).", "PBEsol relaxation in VASP (72 atoms): 278 s on 16 vCPUs (Intel Xeon).", "PBEsol force constants in VASP (72 atoms): 2,042 s on 16 vCPUs (AMD EPYC)."]}